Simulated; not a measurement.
{"formula": "CuIr2O6", "space_group": "P4_2/mnm", "property": "band gap", "method": {"name": "HSE06, without phonons or spin–orbit coupling", "program": "dft", "known_error": "In our tests on nine magnetic oxides of copper, HSE06's gap was always wider than the measured one, by 1.4 eV on average."}, "notes": ["Whether the gap is direct is judged in the zone of the magnetic cell, which is twice as large as the crystal's primitive cell and folds its bands.", "HSE06 with spin–orbit coupling isn't set up here for magnets.", "Spin–orbit coupling, which is left out, may change this gap.", "An atomic sphere holds only a third to three quarters of a 4d or 5d ion's spin.", "The remaining notes are on the crystal's structure and ground state.", "Without a U, r²SCAN can turn an insulating oxide or halide with moments into a metal.", "r²SCAN can give a metal moments that are too large, or that the real one lacks, and can choose the wrong order."], "caution": "Some of these results are doubtful; see the notes after them.", "structure": {"cell": {"a": 4.479, "c": 9.284}, "sites": [["Cu", "2a", 0, 0, 0], ["Ir", "4e", 0, 0, 0.3327], ["O", "4f", 0.3095, 0.3095, 0], ["O", "8j", 0.3028, 0.3028, 0.3314]], "relaxed_in": "r²SCAN", "starting_structure": "a guess, made by putting other elements into another crystal's structure, and relaxing or resizing it with learned potentials"}, "values": {"band_gap_eV": 0.51, "gap_type": "direct", "least_direct_gap_eV": 0.51, "band_gap_with_spin_orbit_eV": null, "sizes_of_the_largest_moments_within_atomic_spheres_μB": {"Cu": 0.83, "Ir": 0.72, "O": 0.26}}, "ground_state": {"method": "r²SCAN", "program": "dft", "energy_above_hull_meV_per_atom": 0, "band_gap_eV": 0.0, "band_gap_with_spin_orbit_eV": 0.0, "magnetic_order": "antiferromagnetic"}, "notes_on_the_results": {"notes": ["HSE06's run for the gap ends with other moments than the ground state's: the moment on one Ir goes from 0.14 to 0.72 μB.", "HSE06 can hold up moments and open a false gap in a compound of a 4d or 5d metal that is really a metal, as many ruthenates and molybdates are.", "The structure was relaxed as a metal's, since r²SCAN leaves it no gap.", "The remaining notes are on the crystal's structure and ground state.", "In its magnetic order, a distortion strains the crystal by up to 0.4% and shifts atoms by up to 0.03 Å, which is averaged out in the structure that is given."]}, "run_times": {"this_property": ["HSE06 single point with band energies, 6 runs (36 atoms, 48 k-points, spin-polarised): from 2.2 min (bands at 6 k-points) to 2.6 min (bands at 11 k-points) on 32 vCPUs (AMD EPYC), summing to 14 min.", "PBEsol+U single point, 6 runs (36 atoms, 12 k-points, spin-polarised): 15 to 29 s each on 4 vCPUs (AMD EPYC), summing to 2.1 min.", "PBEsol+U search for the lowest filling of the orbitals (36 atoms, 12 k-points, spin-polarised, light settings): 6.3 min on 4 vCPUs (AMD EPYC).", "HSE06 single point with band energies (36 atoms, 48 k-points, bands at 11 k-points, spin-polarised): 33 min on 32 vCPUs (AMD EPYC).", "Together these used 26 vCPU-hours."]}}